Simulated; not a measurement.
{"material": "amorphous Mg₀.₇In₀.₃O₁.₁₅ on Ge", "family": "amorphous insulators on silicon, germanium and other cubic channels", "design": {"channel": "Ge", "host": "Mg", "guest": "In", "share": 0.3, "nitrogen": 0}, "what": "one periodic stack of amorphous Mg₀.₇In₀.₃O₁.₁₅ and Ge(001), with two interfaces", "formula": "In22Mg51Ge88O100", "method": "A stack is periodic, with two abrupt interfaces on Ge(001), and has no native oxide, interlayer, hydrogen or fixed charge. The insulator has just enough extra anions to take the electrons of the faces' cut bonds. The insulator was melted and quenched between the faces by the learned potential PET-MAD, with every mass set to 25 u, under restraints that keep the channel whole, its back bonds free of anions, the anions apart and the film unpolarised. Then r²SCAN relaxed it for up to about eight steps at one k-point, with the channel's inner planes held, and lined up the two sides by the potentials at their atoms. The insulator's edges are medians over 6 cells of the glass alone, which PET-MAD quenched and r²SCAN relaxed. They are from PBE0 with 1/ε∞ of exact exchange, in one snapshot of PET-MAD's zero-point and 300 K vibrations. The channel's edges are HSE06's at r²SCAN's lattice, with the valence edge raised as spin–orbit coupling raises r²SCAN's. The code is our DFT code, but for the channel's lattice and spin–orbit shift and the glass's ε∞, which are VASP's.", "check_against_measurements": {"summary": "This method failed its check, against internal photoemission from one group on 12 channels and photoemission from seven groups on silicon. Between channels, a change in the insulator's conduction edge over the channel's valence edge was 0.68 eV off (root mean square), where 0.5 was allowed and predicting no change gives 0.70. A change of insulator was 0.69 eV off for electrons, against 0.64, and 0.87 for holes, against 0.92. Without silica, both were about twice as far off as predicting no change. Against internal photoemission, the conduction edges of insulators other than silica lay 0.5 eV too low on silicon, on average, and 0.5 eV too high on germanium. Barriers for holes were 0.7 eV too high on average, and Al₂O₃'s and HfO₂'s on silicon 0.9 to 2.3 eV too high. Nine of the alloy channels weren't compared, SiGe among them. The channel's gap, which the barrier for electrons subtracts, is unchecked, as are the density, the permittivity and the bonds.", "properties": {}}, "caveats": ["The potential feels no long-range field, and it sets where the ions near the interface end up, and so the interface's dipole. Melting eight pairs again in r²SCAN moved their mean barriers by up to 0.7 eV, and the standard errors leave that out.", "A stack has a gap if r²SCAN gives it over 0.3 eV at its one k-point. The others are averaged in, and the mean is unsound if they are the majority.", "By our own rule, a cell is partly crystallised if its cations' strongest Bragg peak is over half a perfect crystal's. Glassy ones have 0.15 to 0.4 of it, and some lie between.", "The hybrid's gaps of these glasses can miss those of real films by about 2 eV either way. Silica's is 9.9 eV against a measured 8.9 (Afanas'ev and Stesmans, 2000)."], "this_stack": {"electron_barrier_ev": 0.151, "hole_barrier_ev": 3.277, "r2scan_gap_at_one_k_point_ev": 0.328}, "mean_of_all_stacks": {"electron_barrier_ev": 0.277, "hole_barrier_ev": 3.152, "percent_with_a_gap": 80.0}, "partly_crystallised": false, "strongest_bragg_peak_of_the_cations": 0.256, "mean_atom_of_the_channel_faces": {"bonds_to_insulator_anions": 2.125, "bonds_to_insulator_cations": 0.188, "bonds_along_the_face": 0.0, "share_with_under_four_bonds": 0.0}, "largest_force_left_ev_angstrom": 0.107, "quench_ps": 13.8, "structure_from_learned_potential": {"lattice_angstrom": [[11.361, 0.0, 0.0], [0.0, 11.361, 0.0], [0.0, 0.0, 33.845]], "sites_fractional": [["Ge", 0.0243, 0.007, 0.4198], ["Ge", 0.2418, 0.2306, 0.4147], ["Ge", 0.0283, 0.514, 0.4195], ["Ge", 0.2441, 0.726, 0.4392], ["Ge", 0.5183, 0.0126, 0.4146], ["Ge", 0.7281, 0.2204, 0.4269], ["Ge", 0.5312, 0.526, 0.4252], ["Ge", 0.7527, 0.7239, 0.4215], ["Ge", 0.1279, 0.3727, 0.3768], ["Ge", 0.3822, 0.1247, 0.373], ["Ge", 0.1371, 0.8571, 0.3809], ["Ge", 0.3763, 0.6329, 0.3845], ["Ge", 0.6326, 0.376, 0.3827], ["Ge", 0.8782, 0.1247, 0.3818], ["Ge", 0.6395, 0.8693, 0.3794], ["Ge", 0.8846, 0.6181, 0.3764], ["Ge", 0.9966, 0.2504, 0.3368], ["Ge", 0.2479, 0.9946, 0.3363], ["Ge", 0.0018, 0.7528, 0.3361], ["Ge", 0.2564, 0.5041, 0.3381], ["Ge", 0.507, 0.2583, 0.3364], ["Ge", 0.7556, 0.0016, 0.3373], ["Ge", 0.5014, 0.7513, 0.3384], ["Ge", 0.7528, 0.4965, 0.3368], ["Ge", 0.125, 0.125, 0.2937], ["Ge", 0.375, 0.375, 0.2937], ["Ge", 0.125, 0.625, 0.2937], ["Ge", 0.375, 0.875, 0.2937], ["Ge", 0.625, 0.125, 0.2937], ["Ge", 0.875, 0.375, 0.2937], ["Ge", 0.625, 0.625, 0.2937], ["Ge", 0.875, 0.875, 0.2937], ["Ge", 0.0, 0.0, 0.2518], ["Ge", 0.25, 0.25, 0.2518], ["Ge", 0.0, 0.5, 0.2518], ["Ge", 0.25, 0.75, 0.2518], ["Ge", 0.5, 0.0, 0.2518], ["Ge", 0.75, 0.25, 0.2518], ["Ge", 0.5, 0.5, 0.2518], ["Ge", 0.75, 0.75, 0.2518], ["Ge", 0.125, 0.375, 0.2098], ["Ge", 0.375, 0.125, 0.2098], ["Ge", 0.125, 0.875, 0.2098], ["Ge", 0.375, 0.625, 0.2098], ["Ge", 0.625, 0.375, 0.2098], ["Ge", 0.875, 0.125, 0.2098], ["Ge", 0.625, 0.875, 0.2098], ["Ge", 0.875, 0.625, 0.2098], ["Ge", 0.0, 0.25, 0.1678], ["Ge", 0.25, 0.0, 0.1678], ["Ge", 0.0, 0.75, 0.1678], ["Ge", 0.25, 0.5, 0.1678], ["Ge", 0.5, 0.25, 0.1678], ["Ge", 0.75, 0.0, 0.1678], ["Ge", 0.5, 0.75, 0.1678], ["Ge", 0.75, 0.5, 0.1678], ["Ge", 0.125, 0.125, 0.1259], ["Ge", 0.375, 0.375, 0.1259], ["Ge", 0.125, 0.625, 0.1259], ["Ge", 0.375, 0.875, 0.1259], ["Ge", 0.625, 0.125, 0.1259], ["Ge", 0.875, 0.375, 0.1259], ["Ge", 0.625, 0.625, 0.1259], ["Ge", 0.875, 0.875, 0.1259], ["Ge", 0.0042, 0.999, 0.0852], ["Ge", 0.2505, 0.2575, 0.0812], ["Ge", 0.0071, 0.4953, 0.0835], ["Ge", 0.2586, 0.7457, 0.0805], ["Ge", 0.4972, 0.0044, 0.0835], ["Ge", 0.7458, 0.2565, 0.0811], ["Ge", 0.502, 0.5021, 0.0812], ["Ge", 0.7533, 0.7465, 0.0868], ["Ge", 0.1278, 0.385, 0.0354], ["Ge", 0.3891, 0.1437, 0.0397], ["Ge", 0.1365, 0.887, 0.0422], ["Ge", 0.3717, 0.6083, 0.0339], ["Ge", 0.6403, 0.3959, 0.0346], ["Ge", 0.8814, 0.1279, 0.045], ["Ge", 0.6268, 0.8708, 0.0481], ["Ge", 0.886, 0.6285, 0.0467], ["Ge", 0.0075, 0.2322, 0.9989], ["Ge", 0.2351, 0.0433, 0.0014], ["Ge", 0.9915, 0.7704, 0.0066], ["Ge", 0.2486, 0.4795, 0.9769], ["Ge", 0.4967, 0.2888, 0.9924], ["Ge", 0.7729, 0.9789, 0.0093], ["Ge", 0.5377, 0.7254, 0.0028], ["Ge", 0.7766, 0.5362, 0.9931], ["Mg", 0.0122, 0.331, 0.5776], ["O", 0.9917, 0.3051, 0.8755], ["O", 0.6301, 0.642, 0.444], ["O", 0.578, 0.5568, 0.9016], ["Mg", 0.1029, 0.6831, 0.8454], ["O", 0.4078, 0.0918, 0.5989], ["O", 0.794, 0.7795, 0.9045], ["O", 0.0517, 0.7735, 0.8927], ["Mg", 0.6307, 0.5523, 0.698], ["In", 0.6979, 0.7659, 0.565], ["In", 0.2356, 0.1859, 0.7244], ["O", 0.5969, 0.1095, 0.6644], ["Mg", 0.1463, 0.4363, 0.7858], ["O", 0.2596, 0.1883, 0.6637], ["Mg", 0.2754, 0.8844, 0.7026], ["O", 0.3823, 0.8922, 0.5374], ["O", 0.2785, 0.6438, 0.8594], ["Mg", 0.0433, 0.4735, 0.6448], ["O", 0.294, 0.2826, 0.4597], ["In", 0.6649, 0.1053, 0.5138], ["Mg", 0.1855, 0.7354, 0.9278], ["O", 0.4666, 0.651, 0.6269], ["In", 0.2021, 0.8208, 0.531], ["Mg", 0.638, 0.9362, 0.8654], ["O", 0.51, 0.2577, 0.8476], ["Mg", 0.4369, 0.7536, 0.577], ["In", 0.7335, 0.0195, 0.7853], ["O", 0.8538, 0.0402, 0.5366], ["O", 0.2732, 0.9781, 0.8342], ["Mg", 0.3734, 0.0686, 0.5442], ["O", 0.8711, 0.9871, 0.7459], ["Mg", 0.5424, 0.2708, 0.5726], ["Mg", 0.5543, 0.7829, 0.6529], ["O", 0.3536, 0.0427, 0.7364], ["Mg", 0.9389, 0.6597, 0.9186], ["Mg", 0.923, 0.6237, 0.4923], ["In", 0.8957, 0.1711, 0.8989], ["Mg", 0.6716, 0.6667, 0.8732], ["O", 0.2774, 0.6902, 0.5679], ["In", 0.2457, 0.5671, 0.5231], ["O", 0.4157, 0.4903, 0.7967], ["O", 0.0661, 0.1435, 0.8003], ["Mg", 0.3645, 0.8081, 0.8546], ["O", 0.2074, 0.3759, 0.8347], ["Mg", 0.0974, 0.9752, 0.8102], ["In", 0.9202, 0.8856, 0.8737], ["O", 0.6571, 0.9176, 0.5052], ["Mg", 0.5637, 0.5019, 0.6141], ["In", 0.074, 0.7401, 0.7498], ["O", 0.1603, 0.9098, 0.7536], ["O", 0.0283, 0.5393, 0.8821], ["O", 0.6562, 0.1373, 0.5772], ["O", 0.7392, 0.0927, 0.8821], ["O", 0.9755, 0.5065, 0.5911], ["O", 0.8083, 0.6107, 0.8411], ["O", 0.7015, 0.7202, 0.6824], ["O", 0.5507, 0.786, 0.8541], ["Mg", 0.566, 0.0333, 0.6118], ["O", 0.386, 0.7901, 0.7922], ["Mg", 0.9408, 0.9122, 0.5849], ["Mg", 0.3075, 0.2894, 0.9229], ["Mg", 0.1287, 0.2288, 0.8483], ["O", 0.3612, 0.3587, 0.976], ["In", 0.8007, 0.8264, 0.7211], ["Mg", 0.9905, 0.6684, 0.572], ["O", 0.6313, 0.9046, 0.7459], ["O", 0.9132, 0.5313, 0.6808], ["O", 0.5843, 0.8601, 0.6019], ["Mg", 0.202, 0.4806, 0.8822], ["O", 0.1159, 0.1304, 0.9823], ["O", 0.2978, 0.0191, 0.9555], ["In", 0.7882, 0.4689, 0.5754], ["O", 0.057, 0.1518, 0.7135], ["O", 0.9531, 0.4705, 0.4617], ["Mg", 0.8366, 0.3692, 0.6687], ["Mg", 0.621, 0.5354, 0.5124], ["O", 0.9343, 0.0578, 0.6172], ["O", 0.1657, 0.399, 0.9381], ["O", 0.6723, 0.4221, 0.6575], ["In", 0.3244, 0.6031, 0.6635], ["O", 0.2092, 0.7253, 0.6897], ["O", 0.7772, 0.8877, 0.8279], ["O", 0.5519, 0.2578, 0.9439], ["O", 0.4289, 0.9025, 0.6728], ["O", 0.0234, 0.0361, 0.8821], ["O", 0.8846, 0.6872, 0.7563], ["O", 0.4289, 0.9482, 0.4524], ["O", 0.456, 0.5473, 0.7023], ["Mg", 0.8393, 0.8957, 0.4989], ["In", 0.9452, 0.2206, 0.7625], ["O", 0.9665, 0.7621, 0.6197], ["Mg", 0.993, 0.4085, 0.9266], ["Mg", 0.686, 0.3139, 0.7493], ["Mg", 0.2033, 0.0046, 0.9002], ["O", 0.5302, 0.8104, 0.9592], ["In", 0.2914, 0.3168, 0.6188], ["O", 0.0836, 0.933, 0.5548], ["In", 0.8849, 0.4459, 0.8476], ["Mg", 0.2017, 0.2688, 0.5122], ["O", 0.4918, 0.1922, 0.521], ["O", 0.5324, 0.2766, 0.7251], ["O", 0.2633, 0.1666, 0.8844], ["In", 0.0355, 0.0801, 0.5197], ["Mg", 0.4128, 0.5839, 0.9025], ["O", 0.3763, 0.4183, 0.8923], ["Mg", 0.0298, 0.9828, 0.7181], ["O", 0.7438, 0.3471, 0.8723], ["O", 0.052, 0.7005, 0.9657], ["Mg", 0.5638, 0.2818, 0.6667], ["O", 0.2156, 0.4715, 0.6438], ["O", 0.8677, 0.7856, 0.5461], ["O", 0.7563, 0.2008, 0.7901], ["O", 0.194, 0.8517, 0.4681], ["O", 0.249, 0.3518, 0.7459], ["In", 0.8682, 0.5042, 0.7425], ["O", 0.7625, 0.2429, 0.4775], ["O", 0.9743, 0.3133, 0.6399], ["O", 0.8414, 0.3124, 0.7228], ["O", 0.7981, 0.5245, 0.5166], ["O", 0.5608, 0.0129, 0.8163], ["In", 0.5221, 0.0247, 0.7103], ["O", 0.7067, 0.0022, 0.963], ["O", 0.294, 0.85, 0.9052], ["O", 0.1547, 0.238, 0.5904], ["O", 0.6035, 0.4338, 0.5613], ["O", 0.2864, 0.5996, 0.9447], ["O", 0.1661, 0.965, 0.6642], ["O", 0.8481, 0.3037, 0.5617], ["Mg", 0.8583, 0.7401, 0.8095], ["Mg", 0.5483, 0.8382, 0.7979], ["Mg", 0.6777, 0.218, 0.8422], ["O", 0.1348, 0.6114, 0.442], ["O", 0.5129, 0.0131, 0.8998], ["O", 0.6784, 0.6608, 0.9838], ["O", 0.9802, 0.8225, 0.7015], ["Mg", 0.3153, 0.0344, 0.6413], ["In", 0.0674, 0.1524, 0.6443], ["Mg", 0.3252, 0.6309, 0.8009], ["Mg", 0.2672, 0.0075, 0.4657], ["O", 0.9299, 0.2621, 0.9542], ["O", 0.5186, 0.4583, 0.4718], ["Mg", 0.6265, 0.1098, 0.9281], ["Mg", 0.712, 0.8181, 0.9524], ["O", 0.0332, 0.2671, 0.5169], ["O", 0.6883, 0.4871, 0.7471], ["O", 0.8417, 0.7557, 0.4623], ["Mg", 0.3821, 0.375, 0.8369], ["Mg", 0.0856, 0.8107, 0.6561], ["Mg", 0.4202, 0.9157, 0.9355], ["Mg", 0.4268, 0.331, 0.493], ["O", 0.2297, 0.0965, 0.513], ["Mg", 0.8818, 0.3531, 0.5015], ["O", 0.468, 0.3452, 0.6217], ["Mg", 0.8252, 0.1458, 0.5832], ["Mg", 0.5768, 0.3882, 0.8962], ["O", 0.1526, 0.6146, 0.7859], ["O", 0.6152, 0.1125, 0.4409], ["O", 0.7259, 0.6209, 0.605], ["O", 0.1551, 0.1011, 0.4312], ["Mg", 0.3147, 0.9387, 0.7808], ["In", 0.4957, 0.8216, 0.4941], ["Mg", 0.8421, 0.6623, 0.6474], ["O", 0.5555, 0.6904, 0.5341], ["O", 0.8658, 0.5218, 0.9504], ["In", 0.4254, 0.4153, 0.7429], ["O", 0.3429, 0.6801, 0.4798], ["O", 0.8659, 0.8594, 0.9888], ["O", 0.0166, 0.8175, 0.816], ["O", 0.9667, 0.9903, 0.4677], ["In", 0.4182, 0.0978, 0.8538], ["O", 0.0791, 0.655, 0.5225], ["O", 0.9671, 0.4103, 0.7871], ["O", 0.3024, 0.3997, 0.5303]]}, "structure_after_r2scan": {"lattice_angstrom": [[11.361, 0.0, 0.0], [0.0, 11.361, 0.0], [0.0, 0.0, 33.845]], "sites_fractional": [["Ge", 0.0144, 0.0048, 0.4186], ["Ge", 0.2357, 0.2245, 0.4108], ["Ge", 0.0249, 0.5095, 0.4189], ["Ge", 0.2374, 0.7233, 0.4363], ["Ge", 0.51, 0.0062, 0.4137], ["Ge", 0.719, 0.2145, 0.4254], ["Ge", 0.5257, 0.5195, 0.4228], ["Ge", 0.7447, 0.7204, 0.4197], ["Ge", 0.1233, 0.3703, 0.3753], ["Ge", 0.3788, 0.1193, 0.3715], ["Ge", 0.1282, 0.8549, 0.3812], ["Ge", 0.3734, 0.6287, 0.3842], ["Ge", 0.6286, 0.3717, 0.3818], ["Ge", 0.8717, 0.1227, 0.3811], ["Ge", 0.6335, 0.8661, 0.3788], ["Ge", 0.8821, 0.6167, 0.3763], ["Ge", 0.9925, 0.2474, 0.3357], ["Ge", 0.2425, 0.9896, 0.3357], ["Ge", 0.9989, 0.7505, 0.3351], ["Ge", 0.2543, 0.5027, 0.3373], ["Ge", 0.5039, 0.2548, 0.3353], ["Ge", 0.7513, 0.9987, 0.3365], ["Ge", 0.4978, 0.747, 0.3375], ["Ge", 0.7512, 0.4939, 0.3362], ["Ge", 0.125, 0.125, 0.2937], ["Ge", 0.375, 0.375, 0.2937], ["Ge", 0.125, 0.625, 0.2937], ["Ge", 0.375, 0.875, 0.2937], ["Ge", 0.625, 0.125, 0.2937], ["Ge", 0.875, 0.375, 0.2937], ["Ge", 0.625, 0.625, 0.2937], ["Ge", 0.875, 0.875, 0.2937], ["Ge", 0.0, 0.0, 0.2518], ["Ge", 0.25, 0.25, 0.2518], ["Ge", 0.0, 0.5, 0.2518], ["Ge", 0.25, 0.75, 0.2518], ["Ge", 0.5, 0.0, 0.2518], ["Ge", 0.75, 0.25, 0.2518], ["Ge", 0.5, 0.5, 0.2518], ["Ge", 0.75, 0.75, 0.2518], ["Ge", 0.125, 0.375, 0.2098], ["Ge", 0.375, 0.125, 0.2098], ["Ge", 0.125, 0.875, 0.2098], ["Ge", 0.375, 0.625, 0.2098], ["Ge", 0.625, 0.375, 0.2098], ["Ge", 0.875, 0.125, 0.2098], ["Ge", 0.625, 0.875, 0.2098], ["Ge", 0.875, 0.625, 0.2098], ["Ge", 0.0, 0.25, 0.1678], ["Ge", 0.25, 0.0, 0.1678], ["Ge", 0.0, 0.75, 0.1678], ["Ge", 0.25, 0.5, 0.1678], ["Ge", 0.5, 0.25, 0.1678], ["Ge", 0.75, 0.0, 0.1678], ["Ge", 0.5, 0.75, 0.1678], ["Ge", 0.75, 0.5, 0.1678], ["Ge", 0.125, 0.125, 0.1259], ["Ge", 0.375, 0.375, 0.1259], ["Ge", 0.125, 0.625, 0.1259], ["Ge", 0.375, 0.875, 0.1259], ["Ge", 0.625, 0.125, 0.1259], ["Ge", 0.875, 0.375, 0.1259], ["Ge", 0.625, 0.625, 0.1259], ["Ge", 0.875, 0.875, 0.1259], ["Ge", 0.0017, 0.9988, 0.0853], ["Ge", 0.2472, 0.2586, 0.0812], ["Ge", 0.0027, 0.498, 0.0838], ["Ge", 0.2553, 0.7468, 0.0808], ["Ge", 0.4946, 0.0055, 0.0839], ["Ge", 0.7426, 0.2561, 0.0817], ["Ge", 0.4982, 0.5036, 0.0812], ["Ge", 0.7491, 0.7494, 0.0872], ["Ge", 0.1159, 0.3806, 0.0353], ["Ge", 0.3793, 0.1383, 0.0393], ["Ge", 0.1274, 0.8818, 0.0413], ["Ge", 0.3612, 0.6052, 0.0343], ["Ge", 0.6289, 0.3898, 0.0343], ["Ge", 0.8724, 0.1226, 0.0454], ["Ge", 0.6196, 0.8698, 0.0478], ["Ge", 0.8761, 0.6268, 0.0469], ["Ge", 0.9968, 0.2258, 0.9996], ["Ge", 0.2239, 0.0392, 0.0018], ["Ge", 0.9788, 0.7663, 0.0062], ["Ge", 0.2312, 0.471, 0.9774], ["Ge", 0.4806, 0.2831, 0.9924], ["Ge", 0.764, 0.976, 0.0087], ["Ge", 0.5252, 0.724, 0.0044], ["Ge", 0.7608, 0.5332, 0.9948], ["Mg", 0.9956, 0.3219, 0.5758], ["O", 0.9641, 0.2941, 0.8764], ["O", 0.6237, 0.6354, 0.4412], ["O", 0.5525, 0.5447, 0.9025], ["Mg", 0.0742, 0.6673, 0.8453], ["O", 0.3797, 0.0858, 0.5982], ["O", 0.7692, 0.7707, 0.9048], ["O", 0.0261, 0.7629, 0.8912], ["Mg", 0.6045, 0.54, 0.6965], ["In", 0.6796, 0.7622, 0.564], ["In", 0.2101, 0.1718, 0.7236], ["O", 0.5716, 0.1016, 0.663], ["Mg", 0.1178, 0.4222, 0.7851], ["O", 0.237, 0.1732, 0.6635], ["Mg", 0.2513, 0.8669, 0.7013], ["O", 0.3651, 0.8879, 0.5365], ["O", 0.2514, 0.6322, 0.8594], ["Mg", 0.0225, 0.4612, 0.644], ["O", 0.2846, 0.2797, 0.4558], ["In", 0.6485, 0.1, 0.5117], ["Mg", 0.1623, 0.724, 0.9262], ["O", 0.4477, 0.6413, 0.6248], ["In", 0.1838, 0.8168, 0.5294], ["Mg", 0.6129, 0.9246, 0.8648], ["O", 0.4828, 0.2434, 0.8464], ["Mg", 0.4182, 0.7451, 0.5748], ["In", 0.7065, 0.0058, 0.7845], ["O", 0.8381, 0.036, 0.5352], ["O", 0.2474, 0.9677, 0.8329], ["Mg", 0.3544, 0.0645, 0.5426], ["O", 0.8445, 0.974, 0.7444], ["Mg", 0.5278, 0.2671, 0.5699], ["Mg", 0.5304, 0.7748, 0.6515], ["O", 0.3287, 0.0296, 0.736], ["Mg", 0.9146, 0.6501, 0.9183], ["Mg", 0.9071, 0.6182, 0.4904], ["In", 0.8719, 0.1591, 0.9017], ["Mg", 0.6466, 0.6555, 0.8751], ["O", 0.2599, 0.682, 0.5647], ["In", 0.2274, 0.5638, 0.518], ["O", 0.3855, 0.4762, 0.7954], ["O", 0.0326, 0.1295, 0.8014], ["Mg", 0.3377, 0.7962, 0.8541], ["O", 0.1789, 0.3627, 0.8343], ["Mg", 0.0724, 0.9625, 0.8088], ["In", 0.8947, 0.8779, 0.8748], ["O", 0.6401, 0.9122, 0.5043], ["Mg", 0.5452, 0.4945, 0.6118], ["In", 0.0381, 0.7315, 0.7537], ["O", 0.1345, 0.8965, 0.7529], ["O", 0.0046, 0.5279, 0.8823], ["O", 0.635, 0.1295, 0.5757], ["O", 0.7161, 0.0842, 0.8816], ["O", 0.9579, 0.4977, 0.59], ["O", 0.7849, 0.599, 0.8433], ["O", 0.6764, 0.7086, 0.6811], ["O", 0.5255, 0.7734, 0.8535], ["Mg", 0.541, 0.0274, 0.6101], ["O", 0.3583, 0.7762, 0.7916], ["Mg", 0.9236, 0.9037, 0.5849], ["Mg", 0.2823, 0.2782, 0.9235], ["Mg", 0.1, 0.2163, 0.8486], ["O", 0.3458, 0.3522, 0.9748], ["In", 0.7733, 0.8135, 0.7203], ["Mg", 0.9714, 0.6601, 0.5706], ["O", 0.6031, 0.8937, 0.7447], ["O", 0.8902, 0.5198, 0.6804], ["O", 0.5637, 0.8537, 0.6011], ["Mg", 0.1771, 0.4673, 0.8819], ["O", 0.1084, 0.1297, 0.9819], ["O", 0.2818, 0.0114, 0.9553], ["In", 0.7722, 0.4614, 0.5736], ["O", 0.031, 0.1388, 0.7134], ["O", 0.9452, 0.4664, 0.4605], ["Mg", 0.8128, 0.3582, 0.6679], ["Mg", 0.6072, 0.531, 0.5105], ["O", 0.9067, 0.0459, 0.6181], ["O", 0.1452, 0.3907, 0.9387], ["O", 0.6489, 0.412, 0.6561], ["In", 0.3028, 0.5863, 0.6587], ["O", 0.1927, 0.7104, 0.6844], ["O", 0.7545, 0.8796, 0.8284], ["O", 0.5358, 0.2491, 0.9441], ["O", 0.4032, 0.8941, 0.671], ["O", 0.9981, 0.0257, 0.8857], ["O", 0.8489, 0.6753, 0.7573], ["O", 0.4173, 0.9456, 0.4512], ["O", 0.4303, 0.5293, 0.6993], ["Mg", 0.8249, 0.8923, 0.4981], ["In", 0.916, 0.2055, 0.7618], ["O", 0.945, 0.751, 0.619], ["Mg", 0.9716, 0.3995, 0.9277], ["Mg", 0.6581, 0.3007, 0.748], ["Mg", 0.1787, 0.9966, 0.9024], ["O", 0.5148, 0.8073, 0.9602], ["In", 0.2725, 0.2939, 0.6166], ["O", 0.0679, 0.9289, 0.5553], ["In", 0.8599, 0.4331, 0.8481], ["Mg", 0.1841, 0.2665, 0.5044], ["O", 0.4745, 0.1883, 0.5193], ["O", 0.504, 0.2639, 0.7235], ["O", 0.2376, 0.1558, 0.8844], ["In", 0.0209, 0.0763, 0.52], ["Mg", 0.388, 0.5702, 0.9029], ["O", 0.3504, 0.4059, 0.8913], ["Mg", 0.0063, 0.9683, 0.7155], ["O", 0.7145, 0.3389, 0.8705], ["O", 0.0304, 0.6943, 0.9643], ["Mg", 0.538, 0.2738, 0.6649], ["O", 0.1951, 0.4515, 0.641], ["O", 0.8496, 0.7818, 0.5458], ["O", 0.7288, 0.187, 0.7888], ["O", 0.1838, 0.8458, 0.467], ["O", 0.221, 0.3374, 0.7456], ["In", 0.8405, 0.4917, 0.742], ["O", 0.7507, 0.2381, 0.4761], ["O", 0.9501, 0.3033, 0.6391], ["O", 0.8145, 0.2997, 0.7218], ["O", 0.7845, 0.5173, 0.5149], ["O", 0.5342, 0.9982, 0.8157], ["In", 0.4947, 0.0175, 0.7087], ["O", 0.6977, 0.9997, 0.9621], ["O", 0.2698, 0.8413, 0.9048], ["O", 0.1278, 0.2182, 0.5914], ["O", 0.5879, 0.4281, 0.5592], ["O", 0.2653, 0.591, 0.9448], ["O", 0.1375, 0.9511, 0.6647], ["O", 0.8303, 0.2952, 0.5604], ["Mg", 0.8279, 0.7285, 0.8108], ["Mg", 0.5205, 0.8251, 0.797], ["Mg", 0.6524, 0.2067, 0.8416], ["O", 0.138, 0.5988, 0.4423], ["O", 0.4899, 0.0022, 0.8993], ["O", 0.6634, 0.6569, 0.9844], ["O", 0.9553, 0.8044, 0.702], ["Mg", 0.2871, 0.0194, 0.6398], ["In", 0.0408, 0.1421, 0.6442], ["Mg", 0.2961, 0.6174, 0.8008], ["Mg", 0.2539, 0.0028, 0.4637], ["O", 0.914, 0.2521, 0.9555], ["O", 0.5085, 0.453, 0.4696], ["Mg", 0.6039, 0.0986, 0.9279], ["Mg", 0.6963, 0.8145, 0.9538], ["O", 0.0184, 0.2636, 0.5158], ["O", 0.6602, 0.4745, 0.7459], ["O", 0.8293, 0.7526, 0.4617], ["Mg", 0.3548, 0.3607, 0.8362], ["Mg", 0.0624, 0.7928, 0.6565], ["Mg", 0.3987, 0.9033, 0.9351], ["Mg", 0.4126, 0.3284, 0.4908], ["O", 0.2129, 0.0942, 0.5103], ["Mg", 0.8682, 0.3485, 0.4997], ["O", 0.4468, 0.336, 0.6187], ["Mg", 0.8043, 0.1375, 0.5823], ["Mg", 0.5531, 0.3767, 0.8964], ["O", 0.1234, 0.6011, 0.786], ["O", 0.6072, 0.1062, 0.4399], ["O", 0.7075, 0.6126, 0.6031], ["O", 0.1464, 0.0986, 0.4285], ["Mg", 0.2894, 0.9259, 0.7798], ["In", 0.4779, 0.8159, 0.4928], ["Mg", 0.8196, 0.6517, 0.6465], ["O", 0.5404, 0.6847, 0.5327], ["O", 0.8452, 0.5139, 0.9512], ["In", 0.3963, 0.403, 0.7413], ["O", 0.3366, 0.678, 0.4774], ["O", 0.8549, 0.8562, 0.9878], ["O", 0.9904, 0.8033, 0.8143], ["O", 0.9573, 0.988, 0.4669], ["In", 0.3919, 0.0846, 0.8537], ["O", 0.0602, 0.6519, 0.5207], ["O", 0.9382, 0.3982, 0.7868], ["O", 0.2815, 0.3955, 0.5259]]}, "definitions": "The barrier for holes is the channel's valence edge less the insulator's, and that for electrons is the insulator's conduction edge less the channel's. By our own rule, the glass's valence edge passes over one filled level for every 20 anions, which in oxides usually puts it 0.2 to 0.7 eV under the highest, and with nitrogen can put it further. Its conduction edge passes over up to as many empty levels that are spread over fewer than ten atoms.", "run_times": ["r²SCAN and HSE06 on the channel's crystal in our DFT code (8 atoms): 44 s on 16 vCPUs (Intel Xeon).", "melt, quench and vibrations of the glass with PET-MAD, 6 runs (129 atoms): 2,327 to 3,607 s each on 4 vCPUs (AMD EPYC).", "r²SCAN relaxation of the glass in our DFT code, 6 runs (129 atoms): 152 to 751 s each on 16 vCPUs (Intel Xeon).", "levels of the glass in our DFT code, once with HSE06 and twice with dielectric-dependent PBE0, 6 runs (129 atoms): 602 to 876 s each on 16 vCPUs (Intel Xeon).", "melt and quench of the insulator on the channel with PET-MAD, 10 runs (261 atoms): 727 to 1,383 s each on 16 vCPUs (AMD EPYC, Intel Xeon).", "r²SCAN relaxation of the stack in our DFT code, 10 runs (261 atoms): 333 to 827 s each on 16 vCPUs (Intel Xeon)."]}